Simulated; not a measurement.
{"formula": "Ca3Pa2PuAs6", "space_group": "C2/m", "property": "relaxed structure and formation energy", "method": {"name": "r²SCAN+rVV10", "program": "dft", "known_error": "On compounds of Pa to Cm in our tests, with or without rVV10, it missed over 50 measured formation enthalpies by 0.07 to 0.08 eV per atom and 147 volumes by 2.2% on average."}, "notes": ["A learned potential took the relaxation's first steps, and DFT finished it. No distortion of lower symmetry was looked for, except any that an order of spins or orbitals brings, so the crystal may be unstable against one.", "The values with spin–orbit coupling rest on a further run, with no atom moved and the spins started along c. All the others leave it out. With Pa to Cm we haven't tested the coupling's effect on the formation energy against measurement, and it can differ much between functionals and between programs.", "The hull is built from a list of measured and predicted phases of these elements, in the same method. Most of those were relaxed by a learned potential and then loosely by DFT, which in a few left the potential's cell as it was.", "In our tests the cohesive energies of Th to Cm missed by up to 1 eV per atom.", "The density takes Pu's mass number as 244.", "The states at the Fermi level are averaged over about 0.1 eV.", "A label such as Ca1 counts that element's sites, in the structure's order.", "Our list of phases has no other structure of this formula, so none was compared.", "Few compounds of Pa have been made, so a missing competing phase is likelier than usual.", "A partly filled 5f shell has several states in r²SCAN, and a calculation can end in one that is up to 0.1 eV per atom above the lowest, with another gap and another ranking of the magnetic orders. In our tests, r²SCAN's volumes for metals with moments on uranium, plutonium or americium ran from 6% too small to 15% too large.", "The moments on protactinium and plutonium are the spins alone, without the orbital moment, which opposes the spin and is usually as large or larger. The real moments on protactinium and plutonium, and their order, may be quite different, and in many such metals they vanish. With five 5f electrons plutonium's real moment is about 1 μB at most, and with six it is zero, so a larger spin here doesn't mean a larger real moment.", "Protactinium and plutonium have no stable isotopes, so this crystal is radioactive.", "DFT can miss strong correlation in the 5f bands of protactinium and plutonium, so the real states at the Fermi level may be quite different.", "r²SCAN+rVV10 can give a metal moments that are too large, or that the real one lacks, and can choose the wrong order."], "structure": {"cell": {"a": 7.238, "b": 12.541, "c": 7.215, "beta": 109.57}, "sites": [["Ca", "2a", 0, 0, 0], ["Ca", "4g", 0, 0.3356, 0], ["Pa", "4h", 0, 0.1671, 0.5], ["Pu", "2d", 0, 0.5, 0.5], ["As", "4i", 0.2357, 0, 0.7353], ["As", "8j", 0.2494, 0.3289, 0.7346]], "relaxed_in": "r²SCAN+rVV10", "before_relaxation": {"source": "a calculated one from the Alexandria database", "space_group": "C2/m", "cell": {"a": 7.276, "b": 12.599, "c": 7.239, "beta": 109.58}, "sites": [["Ca", "2a", 0, 0, 0], ["Ca", "4g", 0, 0.3353, 0], ["Pa", "4h", 0, 0.167, 0.5], ["Pu", "2d", 0, 0.5, 0.5], ["As", "4i", 0.2362, 0, 0.7326], ["As", "8j", 0.2482, 0.3294, 0.7323]]}}, "values": {"formation_energy_eV_per_atom": -1.398, "energy_above_hull_meV_per_atom": 15, "cohesive_energy_eV_per_atom": 4.93, "band_gap_eV": 0.0, "states_at_fermi_level_per_eV_per_atom": 0.57, "unenhanced_sommerfeld_coefficient_mJ_per_K2_per_mol_of_atoms": 1.35, "density_g_per_cm3": 6.87, "volume_Å3_per_atom": 25.71, "magnetic_order": "ferromagnetic", "kind_of_order_is_decided_in_this_method": true, "net_moment_μB_per_formula_unit": 5.92, "formation_energy_with_spin_orbit_eV_per_atom": -1.411, "band_gap_with_spin_orbit_eV": 0.0, "states_at_fermi_level_with_spin_orbit_per_eV_per_atom": 0.72, "dimensions_of_bonding": 3, "is_polar": false, "nearest_neighbours_Å": {"Pa–As": 2.86, "Pu–As": 2.95, "Ca–As": 2.96}, "neighbours": {"Ca1": "6 As (2 at 2.96 and 4 at 3.04 Å) [CaAs₆ octahedron, angles 87 to 93°]", "Ca2": "6 As (2 at 2.98, 2 at 3.02 and 2 at 3.04 Å) [CaAs₆ octahedron, angles 86 to 94°]", "Pa": "6 As (2 at 2.86 and 4 at 2.87 Å) [PaAs₆ octahedron]", "Pu": "6 As at 2.95 Å [PuAs₆ octahedron, angles 87 to 93°]", "As1": "2 Pa at 2.87 Å, 1 Pu at 2.95 Å and 3 Ca (1 at 2.96 and 2 at 3.02 Å)", "As2": "2 Pa at 2.86 and 2.87 Å, 1 Pu at 2.95 Å and 3 Ca (1 at 2.98 and 2 at 3.04 Å)"}, "lowest_mixture_of_other_formulas": [{"formula": "Ca2PaAs3", "space_group": "Fddd", "share_of_atoms": 0.75, "formation_energy_eV_per_atom": -1.43, "structure_is_from": "Alexandria"}, {"formula": "PaPu2As3", "space_group": "Immm", "share_of_atoms": 0.25, "formation_energy_eV_per_atom": -1.362, "structure_is_from": "Alexandria"}], "energy_above_that_mixture_meV_per_atom": 15}, "notes_on_the_results": {"notes": ["Through its 6 As, each Ca shares edges with 6 Ca, 4 Pa and 2 Pu, and corners with 4 Pa and 2 Pu. Through its 6 As, Pa shares edges with 6 Ca, 3 Pa and 3 Pu, and corners with 6 Ca. Through its 6 As, Pu shares edges with 6 Ca and 6 Pa, and corners with 6 Ca.", "The formation energy is relative to fcc Ca, tetragonal Pa, distorted δ-Pu (not its usual form, antiferromagnetic in r²SCAN+rVV10, unlike the real metal) and grey As."]}, "run_times": {"relaxation_and_ground_state": ["The learned potential PET-OMat, first guess at the structure, which DFT may not use (12 atoms): 5 s on 4 vCPUs (AMD EPYC).", "r²SCAN+rVV10 single point (12 atoms, 36 k-points, spin-polarised): 2.4 min on 4 vCPUs (Intel Xeon).", "r²SCAN+rVV10 single point, 14 runs (spin-polarised): from 68 s (12 atoms, 192 k-points, light settings) to 34 min (48 atoms, 80 k-points) on 16 vCPUs (Intel Xeon), summing to 82 min.", "r²SCAN+rVV10 relaxation (12 atoms, 5×5×5 k-mesh, spin-polarised, 5 steps): 5.5 min on 16 vCPUs (Intel Xeon).", "r²SCAN+rVV10 single point with band energies, 3 runs (12 atoms, 320 k-points, spin-polarised): from 3.3 min (bands at 17 k-points) to 6.0 min (bands at 241 k-points) on 16 vCPUs (Intel Xeon), summing to 13 min.", "r²SCAN+rVV10 single point with density of states (12 atoms, 4×4×4 k-mesh, 8×8×8 k-mesh for the density of states, spin-polarised): 82 s on 16 vCPUs (Intel Xeon).", "r²SCAN+rVV10+SOC single point with density of states (12 atoms, 4×4×4 k-mesh, 8×8×8 k-mesh for the density of states): 9.4 min on 16 vCPUs (Intel Xeon).", "Together these used 30 vCPU-hours."]}}